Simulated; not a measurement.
{"formula": "Ba2AsN2", "space_group": "C2/m", "property": "a calculation that gave no result", "of": {"calculation": "magnetocrystalline anisotropy", "settings": {"functional": "r2SCAN", "self-consistent": false}}, "method": {"name": "magnetocrystalline anisotropy, for the crystal as relaxed in r²SCAN+rVV10", "program": "dft"}, "notes": ["The remaining notes are on the crystal's structure and ground state.", "r²SCAN+rVV10 can choose the wrong magnetic order, or give one to a crystal that really has none."], "caution": "The crystal's structure or ground state is in some doubt; see the notes after the results.", "structure": {"cell": {"a": 7.978, "b": 4.958, "c": 7.324, "beta": 110.43}, "sites": [["Ba", "4i", 0.2639, 0, 0.7508], ["As", "2a", 0, 0, 0], ["N", "4h", 0, 0.3815, 0.5]], "relaxed_in": "r²SCAN+rVV10", "starting_structure": "a calculated one from the Alexandria database"}, "ground_state": {"method": "r²SCAN+rVV10", "program": "dft", "energy_above_hull_meV_per_atom": 85, "magnetic_order": "antiferromagnetic"}, "notes_on_the_results": {"notes": ["The anisotropy is not settled, since second variation couldn't be solved, and self-consistent runs alone aren't made for an order of so low a symmetry. The finest k-mesh has 72 points, with a smearing of 0.05 eV.", "The remaining notes are on the crystal's structure and ground state.", "The crystal's relaxation moved far from the starting structure.", "The crystal's relaxation began in space group C2/c with 10 atoms in the primitive cell, and ended within 0.03 Å of the higher symmetry of space group C2/m.", "In r²SCAN+rVV10, a gap as narrow as this crystal's is often half the real one, or less."]}, "run_times": {"this_calculation": ["r²SCAN single point with force-theorem magnetic anisotropy, stopped by an error (10 atoms, 72 k-points, spin-polarised): 62 s on 16 vCPUs (Intel Xeon).", "r²SCAN single point (10 atoms, 72 k-points, spin-polarised): 7 s on 16 vCPUs (AMD EPYC).", "pymatgen, Ewald sums of magnetic dipoles: 1 s on 4 vCPUs (AMD EPYC).", "Together these used 18 vCPU-minutes."]}}